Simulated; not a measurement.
{"material": "Ru(0001) on ZnO(11−20) (wurtzite structure)", "family": "metal films on oxides and halides", "design": {"metal": "Ru(0001)", "substrate": "ZnO(11-20)"}, "interface": "Ru(0001) on ZnO(11−20) (wurtzite structure)", "metal_structure": "hcp", "model": "A clean film on a clean face, at 0 K. It is strained to a common cell with at least six of its atoms to a layer, and never to a smaller one or a multiple of that, even where the two lattices match, so it usually meets the face at many different sites. The work of adhesion is the work to part them, or twice the metal's surface energy if that is less. The contact angle follows from it by the Young–Dupré equation.", "method": "r²SCAN+rVV10 with PAW at 450 eV, in the DFT code. The learned potential PET-MAD searched for the face's reconstruction and the film's placing, and DFT relaxed the lowest that it found, with the ceramic's lower half held and the film's outer layers rigid. There is no dipole correction. Each material's crystal and surface energy, and an insulator's band edges, were calculated once beforehand, and aren't among this design's timed runs.", "check_against_measurements": {"summary": "The work of adhesion was compared with published wetting, mostly read at second hand (Harding 1970, Ogino 1973, Li 1992, Gladkikh 2015, and others). Nearly all is of liquid drops, whose works were divided by 0.78, the median ratio of the liquids' measured tensions to the calculated surface energies. On 46 pairs, changes were 0.73 J/m² off, against 0.84 for predicting none, but changes of substrate alone were no better than predicting none, and Fe, Co and Ni on silica came out about 1 J/m² too low. So the least change is supported only for a change of metal. A single contact angle, fitted to all pairs, does better, at 0.60. Pairs that reacted in the laboratory were left out, though some are allowed here, such as Ti on MgO. The angle was not scored, and the height and the barrier are unchecked. Three pairs that were found later, on Y₂O₃ and BaTiO₃, were missed by 0.4 to 0.6 J/m², and leave those figures nearly as they are. Only 16 of the listed crystals were compared, so the rest are unchecked, as are films of Sb, Bi and compounds.", "properties": {"work of adhesion": {"bar": "missed, with an error in a change of 0.73 J/m² where at most 0.45 was allowed, and 73% of signs right where 80% were needed", "least_change_taken_as_resolved": "0.8 J/m²"}}, "failed": {"a work of adhesion's change between two substrates": "an error in a change of 0.68 J/m², against a bar of 0.45 and 0.60 for predicting no change"}}, "warnings": ["A barrier below about 1 eV may be no barrier at all, since r²SCAN's Fermi level stops near its own conduction edge, which lies up to 0.8 eV below HSE06's."], "work_of_adhesion_J_per_m2": 1.85, "work_to_part_J_per_m2": 1.85, "work_to_part_before_sides_relax_J_per_m2": 2.45, "work_to_part_by_PET_MAD_J_per_m2": 1.3, "contact_angle_degrees": 116, "metal_surface_energy_J_per_m2": 3.24, "ceramic_surface_energy_mean_of_both_faces_J_per_m2": 1.36, "first_layer_above_highest_ceramic_atom_angstrom": 2.09, "first_layer_to_nearest_ceramic_atom": {"Ru–Zn": {"least_angstrom": 2.47, "mean_angstrom": 2.72}, "Ru–O": {"least_angstrom": 2.17, "mean_angstrom": 2.67}}, "area_angstrom2": 87.1, "film_principal_strains": [0.0458, -0.0549], "angle_as_laid_between_film_shortest_in_plane_bond_and_face_shortest_repeat_degrees": 0.0, "k_mesh": [5, 2, 1], "electron_barrier_with_HSE06_edges_eV": 0.26, "ceramic_HSE06_gap_on_its_mesh_eV": 2.56, "barrier_range_over_the_middle_atoms_eV": 0.17, "barrier_definition": "The bulk's HSE06 conduction edge, lined up on the electrostatic potential at the slab's middle atoms, less the slab's r²SCAN+rVV10 Fermi level. The range is the span of those atoms' line-ups. That span is between single sites of a thin, relaxed slab, and isn't the mean's error. In 101 test designs the innermost atoms alone moved the mean by at most about 0.25 eV.", "bulk_HSE06_and_r2SCAN_edges_seconds_on_16_CPUs": 14, "structure_relaxed_by_PET_MAD": {"cell_angstrom": [[0.0, 5.195, 0.0], [-16.758, 0.0, 0.0], [0.0, 0.0, 27.681]], "elements": ["Zn", "Zn", "Zn", "Zn", "Zn", "Zn", "O", "O", "O", "O", "O", "O", "Zn", "Zn", "Zn", "Zn", "Zn", "Zn", "O", "O", "O", "O", "O", "O", "Zn", "Zn", "Zn", "Zn", "Zn", "Zn", "O", "O", "O", "O", "O", "O", "Zn", "Zn", "Zn", "O", "O", "O", "Zn", "Zn", "Zn", "O", "O", "O", "Zn", "Zn", "Zn", "O", "O", "O", "Zn", "Zn", "Zn", "O", "O", "O", "Zn", "Zn", "Zn", "Zn", "Zn", "Zn", "O", "O", "O", "O", "O", "O", "Ru", "Ru", "Ru", "Ru", "Ru", "Ru", "Ru", "Ru", "Ru", "Ru", "Ru", "Ru", "Ru", "Ru", "Ru", "Ru", "Ru", "Ru", "Ru", "Ru", "Ru", "Ru", "Ru", "Ru", "Ru", "Ru", "Ru", "Ru", "Ru", "Ru", "Ru", "Ru", "Ru", "Ru", "Ru", "Ru", "Ru", "Ru", "Ru", "Ru", "Ru", "Ru", "Ru", "Ru", "Ru", "Ru", "Ru", "Ru", "Ru", "Ru", "Ru", "Ru", "Ru", "Ru", "Ru", "Ru"], "positions_angstrom": [[-3.511, 5.082, 5.737], [-9.097, 5.082, 5.737], [-14.683, 5.082, 5.737], [-2.074, 2.484, 5.732], [-7.66, 2.484, 5.732], [-13.246, 2.484, 5.732], [-3.763, 3.254, 5.5], [-9.349, 3.254, 5.5], [-14.935, 3.254, 5.5], [-1.825, 0.658, 5.5], [-7.411, 0.658, 5.5], [-12.997, 0.658, 5.5], [-0.907, 0.022, 7.08], [-6.493, 0.022, 7.08], [-12.079, 0.022, 7.08], [-4.68, 2.621, 7.082], [-10.267, 2.621, 7.082], [-15.853, 2.621, 7.082], [-0.948, 3.245, 7.118], [-6.534, 3.245, 7.118], [-12.12, 3.245, 7.118], [-4.639, 0.648, 7.119], [-10.225, 0.648, 7.119], [-15.811, 0.648, 7.119], [-3.724, 5.194, 8.748], [-9.31, 5.194, 8.748], [-14.896, 5.194, 8.748], [-1.862, 2.596, 8.748], [-7.448, 2.596, 8.748], [-13.034, 2.596, 8.748], [-3.724, 3.222, 8.748], [-9.31, 3.222, 8.748], [-14.896, 3.222, 8.748], [-1.862, 0.624, 8.748], [-7.448, 0.624, 8.748], [-13.034, 0.624, 8.748], [-0.919, 5.162, 10.315], [-6.522, 5.178, 10.331], [-12.094, 5.19, 10.338], [-0.91, 3.191, 10.375], [-6.512, 3.206, 10.372], [-12.103, 3.214, 10.389], [-4.652, 2.578, 10.339], [-10.235, 2.595, 10.356], [-15.798, 2.58, 10.354], [-4.654, 0.603, 10.395], [-10.229, 0.617, 10.4], [-15.824, 0.607, 10.377], [-3.717, -0.01, 12.016], [-9.374, 0.011, 12.071], [-14.911, -0.012, 11.992], [-3.692, 3.212, 11.952], [-9.274, 3.235, 11.975], [-14.857, 3.212, 11.991], [-1.847, 2.539, 11.966], [-7.432, 2.579, 11.983], [-12.968, 2.609, 12.051], [-1.855, 0.572, 11.949], [-7.486, 0.608, 11.959], [-13.07, 0.641, 11.943], [-0.941, 5.096, 13.502], [-6.484, 5.187, 13.464], [-12.303, 5.228, 13.581], [-4.531, 2.63, 13.576], [-10.051, 2.661, 13.64], [-15.746, 2.588, 13.581], [-0.966, 3.107, 13.619], [-6.429, 3.209, 13.541], [-11.957, 3.269, 13.612], [-4.608, 0.634, 13.653], [-10.388, 0.686, 13.635], [-15.897, 0.625, 13.564], [-8.882, 4.357, 15.819], [-8.783, 6.973, 15.822], [-11.091, 5.874, 15.732], [-13.677, 4.768, 15.822], [-11.413, 8.51, 15.768], [-13.72, 7.394, 15.79], [-16.019, 6.137, 15.744], [-18.558, 5.204, 15.87], [-15.996, 8.789, 15.916], [-18.389, 7.791, 15.648], [-20.868, 6.504, 15.769], [-23.365, 5.604, 15.917], [-20.739, 9.145, 15.836], [-23.214, 8.195, 15.669], [-8.058, 5.664, 17.958], [-7.977, 8.254, 17.858], [-10.419, 7.184, 17.855], [-12.777, 6.048, 17.854], [-10.472, 4.572, 17.859], [-12.856, 8.651, 17.901], [-15.195, 7.465, 17.885], [-17.617, 6.458, 17.855], [-15.193, 4.911, 17.927], [-17.663, 9.045, 17.89], [-19.963, 7.84, 17.828], [-22.411, 6.849, 17.883], [-20.0, 5.284, 17.954], [-22.402, 9.412, 17.878], [-8.858, 4.404, 20.053], [-8.858, 7.001, 20.053], [-11.252, 5.888, 20.053], [-13.646, 4.775, 20.053], [-11.252, 8.486, 20.053], [-13.646, 7.372, 20.053], [-16.04, 6.259, 20.053], [-18.434, 5.146, 20.053], [-16.04, 8.857, 20.053], [-18.434, 7.744, 20.053], [-20.828, 6.63, 20.053], [-23.222, 5.517, 20.053], [-20.828, 9.228, 20.053], [-23.222, 8.115, 20.053], [-8.06, 5.641, 22.181], [-8.06, 8.238, 22.181], [-10.454, 7.125, 22.181], [-12.848, 6.012, 22.181], [-10.454, 4.527, 22.181], [-12.848, 8.61, 22.181], [-15.242, 7.496, 22.181], [-17.636, 6.383, 22.181], [-15.242, 4.898, 22.181], [-17.636, 8.981, 22.181], [-20.03, 7.867, 22.181], [-22.424, 6.754, 22.181], [-20.03, 5.27, 22.181], [-22.424, 9.352, 22.181]]}, "structure_relaxed_by_DFT": {"cell_angstrom": [[0.0, 5.195, 0.0], [-16.758, 0.0, 0.0], [0.0, 0.0, 27.681]], "elements": ["Zn", "Zn", "Zn", "Zn", "Zn", "Zn", "O", "O", "O", "O", "O", "O", "Zn", "Zn", "Zn", "Zn", "Zn", "Zn", "O", "O", "O", "O", "O", "O", "Zn", "Zn", "Zn", "Zn", "Zn", "Zn", "O", "O", "O", "O", "O", "O", "Zn", "Zn", "Zn", "O", "O", "O", "Zn", "Zn", "Zn", "O", "O", "O", "Zn", "Zn", "Zn", "O", "O", "O", "Zn", "Zn", "Zn", "O", "O", "O", "Zn", "Zn", "Zn", "Zn", "Zn", "Zn", "O", "O", "O", "O", "O", "O", "Ru", "Ru", "Ru", "Ru", "Ru", "Ru", "Ru", "Ru", "Ru", "Ru", "Ru", "Ru", "Ru", "Ru", "Ru", "Ru", "Ru", "Ru", "Ru", "Ru", "Ru", "Ru", "Ru", "Ru", "Ru", "Ru", "Ru", "Ru", "Ru", "Ru", "Ru", "Ru", "Ru", "Ru", "Ru", "Ru", "Ru", "Ru", "Ru", "Ru", "Ru", "Ru", "Ru", "Ru", "Ru", "Ru", "Ru", "Ru", "Ru", "Ru", "Ru", "Ru", "Ru", "Ru", "Ru", "Ru"], "positions_angstrom": [[-3.511, 5.082, 5.737], [-9.097, 5.082, 5.737], [-14.683, 5.082, 5.737], [-2.074, 2.484, 5.732], [-7.66, 2.484, 5.732], [-13.246, 2.484, 5.732], [-3.763, 3.254, 5.5], [-9.349, 3.254, 5.5], [-14.935, 3.254, 5.5], [-1.825, 0.658, 5.5], [-7.411, 0.658, 5.5], [-12.997, 0.658, 5.5], [-0.907, 0.022, 7.08], [-6.493, 0.022, 7.08], [-12.079, 0.022, 7.08], [-4.68, 2.621, 7.082], [-10.267, 2.621, 7.082], [-15.853, 2.621, 7.082], [-0.948, 3.245, 7.118], [-6.534, 3.245, 7.118], [-12.12, 3.245, 7.118], [-4.639, 0.648, 7.119], [-10.225, 0.648, 7.119], [-15.811, 0.648, 7.119], [-3.724, 5.194, 8.748], [-9.31, 5.194, 8.748], [-14.896, 5.194, 8.748], [-1.862, 2.596, 8.748], [-7.448, 2.596, 8.748], [-13.034, 2.596, 8.748], [-3.724, 3.222, 8.748], [-9.31, 3.222, 8.748], [-14.896, 3.222, 8.748], [-1.862, 0.624, 8.748], [-7.448, 0.624, 8.748], [-13.034, 0.624, 8.748], [-0.921, 5.156, 10.319], [-6.52, 5.163, 10.328], [-12.093, 5.182, 10.336], [-0.904, 3.189, 10.359], [-6.5, 3.197, 10.352], [-12.097, 3.212, 10.371], [-4.645, 2.569, 10.344], [-10.237, 2.585, 10.355], [-15.799, 2.57, 10.352], [-4.658, 0.596, 10.387], [-10.235, 0.613, 10.382], [-15.829, 0.603, 10.361], [-3.736, -0.016, 12.027], [-9.383, -0.001, 12.06], [-14.915, -0.018, 11.99], [-3.662, 3.211, 11.923], [-9.264, 3.232, 11.939], [-14.83, 3.215, 11.944], [-1.817, 2.534, 11.974], [-7.432, 2.552, 11.963], [-12.951, 2.601, 12.044], [-1.884, 0.577, 11.912], [-7.503, 0.592, 11.92], [-13.078, 0.643, 11.911], [-0.976, 5.091, 13.468], [-6.554, 5.132, 13.445], [-12.3, 5.212, 13.539], [-4.518, 2.621, 13.533], [-10.009, 2.667, 13.628], [-15.68, 2.579, 13.547], [-0.893, 3.103, 13.595], [-6.396, 3.174, 13.477], [-11.914, 3.265, 13.571], [-4.658, 0.616, 13.656], [-10.414, 0.697, 13.594], [-15.934, 0.629, 13.517], [-8.878, 4.385, 15.745], [-8.765, 7.006, 15.783], [-11.085, 5.897, 15.691], [-13.667, 4.834, 15.762], [-11.431, 8.543, 15.719], [-13.763, 7.445, 15.743], [-16.038, 6.187, 15.694], [-18.532, 5.226, 15.831], [-16.021, 8.857, 15.84], [-18.396, 7.81, 15.631], [-20.877, 6.545, 15.726], [-23.346, 5.636, 15.866], [-20.734, 9.206, 15.763], [-23.224, 8.219, 15.636], [-8.043, 5.697, 17.881], [-8.022, 8.305, 17.788], [-10.424, 7.202, 17.791], [-12.796, 6.085, 17.807], [-10.45, 4.591, 17.79], [-12.865, 8.694, 17.824], [-15.221, 7.531, 17.817], [-17.626, 6.47, 17.817], [-15.199, 4.955, 17.83], [-17.65, 9.07, 17.83], [-19.992, 7.9, 17.77], [-22.41, 6.862, 17.831], [-20.003, 5.312, 17.877], [-22.4, 9.439, 17.815], [-8.863, 4.441, 19.951], [-8.863, 7.039, 19.951], [-11.257, 5.926, 19.951], [-13.652, 4.812, 19.951], [-11.257, 8.523, 19.951], [-13.652, 7.41, 19.951], [-16.046, 6.297, 19.951], [-18.44, 5.183, 19.951], [-16.046, 8.894, 19.951], [-18.44, 7.781, 19.951], [-20.834, 6.668, 19.951], [-23.228, 5.554, 19.951], [-20.834, 9.266, 19.951], [-23.228, 8.152, 19.951], [-8.065, 5.678, 22.079], [-8.065, 8.276, 22.079], [-10.459, 7.163, 22.079], [-12.854, 6.049, 22.079], [-10.459, 4.565, 22.079], [-12.854, 8.647, 22.079], [-15.248, 7.534, 22.079], [-17.642, 6.42, 22.079], [-15.248, 4.936, 22.079], [-17.642, 9.018, 22.079], [-20.036, 7.905, 22.079], [-22.43, 6.792, 22.079], [-20.036, 5.307, 22.079], [-22.43, 9.389, 22.079]]}, "run_times": ["search of a film's placings with PET-MAD (128 atoms): 67 s on 16 vCPUs (Intel Xeon).", "r²SCAN+rVV10 relaxation of a slab, 5 runs (56 to 128 atoms): 74 to 760 s each on 16 vCPUs (Intel Xeon).", "r²SCAN+rVV10 levels of a slab (128 atoms): 109 s on 16 vCPUs (AMD EPYC)."]}